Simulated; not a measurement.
{"formula": "RbPuTeBr2", "space_group": "Cmcm", "property": "band gap", "method": {"name": "HSE06, without phonons or spin–orbit coupling", "program": "dft", "known_error": "We have no test on such magnets, and in our tests on four magnetic dioxides of actinides HSE06 missed the measured gap by 0.3 eV on average."}, "notes": ["Spin–orbit coupling, which is left out, splits the 5f bands of plutonium, and may change this gap markedly.", "HSE06 with spin–orbit coupling isn't set up here for magnets.", "Coordinates of k are in the reciprocal axes of the conventional cell.", "The remaining notes are on the crystal's structure and ground state.", "A partly filled 5f shell has several states in r²SCAN, and a calculation can end in one that is up to 0.1 eV per atom above the lowest, with another gap and another ranking of the magnetic orders.", "r²SCAN puts the filled 5f levels of plutonium too high and the empty ones too low, so the real gap may be much wider than r²SCAN's, as it was by 1.5 to 2 eV in our tests of three dioxides.", "r²SCAN+rVV10 can choose the wrong magnetic order, or give one to a crystal that really has none."], "caution": "The crystal's structure or ground state is in some doubt; see the notes after the results.", "values": {"band_gap_eV": 1.19, "gap_type": "direct", "valence_top_at": "Γ", "conduction_bottom_at": "Γ", "least_direct_gap_eV": 1.19, "band_gap_with_spin_orbit_eV": null}, "structure": {"cell": {"a": 4.483, "b": 18.71, "c": 8.882}, "sites": [["Rb", "4c", 0, 0.2918, 0.25], ["Pu", "4a", 0, 0, 0], ["Te", "4c", 0, 0.4962, 0.25], ["Br", "8f", 0, 0.1518, 0.0088]], "relaxed_in": "r²SCAN+rVV10", "starting_structure": "a calculated one from the Alexandria database"}, "ground_state": {"method": "r²SCAN+rVV10", "program": "dft", "energy_above_hull_meV_per_atom": 67, "band_gap_eV": 0.3, "band_gap_with_spin_orbit_eV": 0.0, "magnetic_order": "ferromagnetic", "kind_of_order_is_decided_in_this_method": false}, "notes_on_the_results": {"notes": ["Both edges belong to the majority spin.", "The conduction bands are as low at the zone-boundary point k = (0, 1, 0), to within 0.01 eV.", "The remaining notes are on the crystal's structure and ground state.", "The ground state's moments on plutonium are the spins alone, without the orbital moments that spin–orbit coupling brings. The real moments on plutonium, and their order, may be quite different, or they may vanish.", "The magnetic order is undecided, since an order that lay near or below parallel spins in rougher runs has no final run on this structure.", "The gap depends on the magnetic order: on the k-points of the final runs in r²SCAN+rVV10, an order with opposed spins at +3.9 meV per Pu has a gap about 0.4 eV wider than the given order's.", "A distortion to a lower symmetry strains the crystal by up to 0.4% and shifts atoms by up to 0.01 Å, which is averaged out in the structure that is given."]}, "run_times": {"this_property": ["HSE06 single point with band energies, 2 runs (10 atoms, 20 k-points, bands at 8 k-points, spin-polarised): 6.5 to 14 min each on 16 vCPUs (Intel Xeon).", "PBEsol+U single point, 2 runs (10 atoms, 8 k-points, spin-polarised): 15 s to 2.4 min each on 4 vCPUs (Intel Xeon).", "PBEsol+U search for the lowest filling of the orbitals (10 atoms, 8 k-points, spin-polarised, light settings): 3.2 min on 4 vCPUs (Intel Xeon).", "Together these used 5.9 vCPU-hours."]}}